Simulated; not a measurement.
{"formula": "ZrPdAuAl", "space_group": "P6_3mc", "property": "Mössbauer parameters", "of": {"nucleus": "197Au"}, "method": {"name": "r²SCAN", "program": "dft", "known_error": "Those of linear gold(I) were 11 to 38% too small, and those of square-planar gold(III) up to 1.9 mm/s off, most of all where the measured one is near zero."}, "notes": ["Spin–orbit coupling is left out, which can move the gradients at and beside Au. In our tests it moved some heavy elements' by next to nothing, and Bi's in Bi₂Se₃ by over half.", "The line was fitted to shifts from −1.47 to +2.45 mm/s, so one outside that range may be further off."], "values": {"sites": {"Au": {"isomer_shift_mm_per_s": null, "quadrupole_splitting_mm_per_s": -0.07, "Vzz_1e21_V_per_m2": -0.7, "asymmetry": 0, "Vzz_axis": "along c (along its bonds to Pd and Zr)"}}}, "structure": {"cell": {"a": 4.367, "c": 8.576}, "sites": [["Zr", "2b", "1/3", "2/3", 0], ["Pd", "2b", "1/3", "2/3", 0.3349], ["Au", "2b", "1/3", "2/3", 0.6646], ["Al", "2a", 0, 0, 0.262]], "relaxed_in": "r²SCAN", "starting_structure": "a calculated one from the Open Quantum Materials Database"}, "ground_state": {"method": "r²SCAN", "program": "dft", "energy_above_hull_meV_per_atom": 46, "magnetic_order": "none"}, "notes_on_the_results": {"notes": ["The parameters are for atoms at rest. Velocities are for the γ ray of 77.3 keV. The splitting has the sign of eQVzz, for the ground level's tabulated quadrupole moment Q of +547 mb (Stone, IAEA, INDC(NDS)-0833, 2021).", "At Au the isomer shift comes out as +4.52 mm/s.", "By Löwdin's projections in the DFT code, Au's d orbitals hold 9.50 electrons, and dxy + dx²−y² − (dxz + dyz)/2 − dz² is 0.00, with z along the axis of Vzz. These counts move charge from anions to cations, so they compare only between sites with like neighbours, and to about 0.03 electron. A positive imbalance makes Vzz more positive, but uneven p orbitals, which aren't counted, often outweigh it.", "The isomer shift is against a source in Pt, from the density at the nucleus by a straight line that is fitted to the measured shifts of 12 sites. It misses those by nearly a fifth of their range, so the shift isn't given as a value."]}, "run_times": {"this_property": ["r²SCAN single point with electric field gradients (8 atoms, 3,610 k-points): 96 s on 4 vCPUs (Intel Xeon).", "r²SCAN single point with electric field gradients on a coarser k-mesh as a check (8 atoms, 1,800 k-points): 42 s on 4 vCPUs (Intel Xeon).", "r²SCAN single point (8 atoms, 726 k-points): 18 s on 4 vCPUs (AMD EPYC).", "Together these used 10 vCPU-minutes."]}}